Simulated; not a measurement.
{"formula": "In2GaAlS6", "space_group": "C2/c", "property": "electronic permittivity and Born charges", "method": {"name": "HSE06 perturbation theory, with the ions held, on the structure from r²SCAN", "program": "dft", "known_error": "In our tests of HSE06 on 19 crystals without moments, the electronic permittivity was typically 2% from the measured one, and at worst 35% too low."}, "notes": ["The indices and the reflectance, at normal incidence, hold well below the gap and above the vibrations, and the polarisability is by Clausius and Mossotti's relation. A single permittivity is a mean over directions, and the single index and the reflectance follow from the mean electronic permittivity. The principal indices are listed lowest first, and the birefringence is their spread.", "Tensors have x along a and y in the plane of a and b, and a Born tensor is that of the atom at its site's listed position, with a row for each direction of the field. An element's sites are numbered in the structure's order.", "The structure's stability wasn't tested in HSE06.", "The remaining notes are on the crystal's structure and ground state.", "The gap in r²SCAN is typically 20 to 30% too narrow, by our tests."], "values": {"electronic_permittivity": 5.5, "refractive_index": 2.35, "principal_refractive_indices": [2.32, 2.336, 2.38], "birefringence": 0.06, "reflectance_below_the_gap": 0.162, "electronic_polarisability_Å3_per_formula_unit": 33.1, "electronic_permittivity_tensor": [[5.38, 0, 0.02], [0, 5.46, 0], [0.02, 0, 5.66]], "born_charges_e": [{"site": "In", "mean": 3.47, "tensor": [[3.31, 0.14, 0.09], [0.63, 3.48, 0.63], [0.26, -0.14, 3.62]]}, {"site": "Ga", "mean": 2.64, "tensor": [[2.33, 0, 0.11], [0, 2.28, 0], [-0.81, 0, 3.3]]}, {"site": "Al", "mean": 2.47, "tensor": [[2.71, 0, -1.01], [0, 2.12, 0], [-0.26, 0, 2.57]]}, {"site": "S1", "mean": -2.03, "tensor": [[-2.36, -0.83, -0.43], [-0.74, -1.48, -0.56], [-0.37, -0.53, -2.24]]}, {"site": "S2", "mean": -2.16, "tensor": [[-1.95, 0.33, 0.5], [0.27, -1.85, -0.17], [0.39, -0.27, -2.69]]}, {"site": "S3", "mean": -1.84, "tensor": [[-1.52, 0.69, 0.29], [0.65, -2.36, 0.21], [0.26, 0.17, -1.63]]}]}, "structure": {"cell": {"a": 11.557, "b": 15.7, "c": 5.907, "beta": 120.49}, "sites": [["In", "8f", 0.1293, 0.0845, 0.0802], ["Ga", "4e", 0, 0.3202, 0.25], ["Al", "4e", 0, 0.6745, 0.25], ["S", "8f", 0.1105, 0.4083, 0.6078], ["S", "8f", 0.1298, 0.0774, 0.6438], ["S", "8f", 0.131, 0.2515, 0.1239]], "relaxed_in": "r²SCAN", "starting_structure": "a calculated one from the Alexandria database"}, "ground_state": {"method": "r²SCAN", "program": "dft", "energy_above_hull_meV_per_atom": 56, "magnetic_order": "none"}, "run_times": {"this_property": ["HSE06 single point (20 atoms, 12 k-points): 14 s on 16 vCPUs (AMD EPYC).", "HSE06 DFPT permittivity and Born charges with their ground state (20 atoms, 12 k-points, further k-points of its own for the field's response): 3.9 min on 32 vCPUs (Intel Xeon).", "Together these used 2.1 vCPU-hours."]}}